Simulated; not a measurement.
{"formula": "SrZnSbF", "space_group": "P4/nmm", "property": "band gap under pressure", "method": {"name": "r²SCAN, from cells of slightly less and more volume with the shape and atoms relaxed, at 0 K", "program": "dft", "known_error": "In our tests of r²SCAN on nine mostly stiff crystals without moments, the gap's dE/d ln V was on average 1.0 eV from the measured one and its dE/dP 7 meV per GPa, though a soft crystal's error per GPa can be many times that."}, "notes": ["The remaining notes are on the crystal's structure and ground state.", "With spin–orbit coupling a gap in r²SCAN is usually too narrow, so it needn't be nearer the real one than the gap without."], "caution": "Some of these results are doubtful; see the notes after them.", "structure": {"origin_choice": 2, "cell": {"a": 4.296, "c": 9.467}, "sites": [["Sr", "2c", 0.25, 0.25, 0.3619], ["Zn", "2a", 0.75, 0.25, 0], ["Sb", "2c", 0.25, 0.25, 0.8227], ["F", "2b", 0.75, 0.25, 0.5]], "relaxed_in": "r²SCAN", "starting_structure": "a calculated one from the Materials Project"}, "values": {"gap_slope_with_pressure_meV_per_GPa": 7.3, "gap_slope_with_log_volume_eV": -0.37, "least_direct_gap_slope_with_log_volume_eV": -0.37, "hydrostatic_bulk_modulus_GPa": 50.4}, "ground_state": {"method": "r²SCAN", "program": "dft", "energy_above_hull_meV_per_atom": 0, "band_gap_eV": 0.17, "band_gap_with_spin_orbit_eV": 0.0, "magnetic_order": "none"}, "notes_on_the_results": {"notes": ["With 1% less and more volume (steps of 0.01 in ln V), and the shape and atoms relaxed, the pressure changes by +0.52 and −0.49 GPa, which is a bulk modulus of 50.4 GPa. Each 1% of volume changes a by 0.25% and c by 0.50%.", "The r²SCAN gap changes by +3 meV when squeezed and by −4 meV when stretched, so dE/d ln V is −0.37 eV and dE/dP is 7.3 meV per GPa.", "The gap stays direct, so the least direct gap has nearly the same slope.", "A slope of under 1 eV in the volume is within the method's error, so even its sign is unsure.", "Spin–orbit coupling closes the gap in r²SCAN, so these values, which leave it out, may be far off.", "The remaining notes are on the crystal's structure and ground state.", "In r²SCAN, a gap as narrow as this crystal's is often half the real one, or less."]}, "run_times": {"this_property": ["r²SCAN relaxation in a fixed cell, 5 runs (8 atoms, 216 k-points): from 10 s (1 step) to 20 s (3 steps) on 4 vCPUs, summing to 76 s.", "r²SCAN single point with band energies, 3 runs (8 atoms, 128 k-points, bands at 91 k-points): 15 to 18 s each on 4 vCPUs, summing to 48 s.", "Together these used 8.3 vCPU-minutes."]}}